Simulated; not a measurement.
{"fragment": "AlH(Me-amd)", "formula": "AlC4H10N2", "abbreviations": {"Me-amd": "N,N'-dimethylacetamidinate, C4H9N2"}, "face": "Ru(0001)", "about": "Part of a network of reactions for the thermal atomic layer deposition of Ru on itself. The slab was cut from the crystal at rev-vdW-DF2's lattice (a = 2.711, c = 4.276 Å), and is 6.4 Å thick, with its lowest 50% of atoms held. In rev-vdW-DF2's tests of this slab with Cl, CO and an adatom, a finer k-mesh than the energies' moved an energy of adsorption by up to 0.01 eV (0.5%), a wider cell (where the site was the same) by 0.01 eV (0.6%), and more held layers by 0.07 eV (3.3%), where the percentages are of those energies' mean size.", "method": "Plane-wave PAW DFT. rev-vdW-DF2 made the structures and vibrations, from starts that learned potentials proposed, and r²SCAN+rVV10, optB88-vdW and RPBE are single points on those structures. optB88-vdW is close kin to rev-vdW-DF2, so their agreement shows little, and RPBE has no dispersion, so it binds large fragments too weakly. A star marks what is adsorbed. Each fragment is alone in its cell on a clean face, where a film that grows is crowded and rough. Energies are electronic, with no zero-point energy unless they say so. The slab is Ru64, with its lowest 32 atoms held, in a cell of 1.02 nm² by 25 Å, with a dipole correction. Its k-mesh is 2×2 shifted for structures and 3×3 shifted for energies, which are extrapolated from a Gaussian smearing of 0.2 eV. Each energy had a search for lower electronic states. rev-vdW-DF2's also tested for a magnet, and the other methods have spin only where it found one. Free molecules and solids were relaxed in rev-vdW-DF2 too, in cells and meshes of their own, and each method has one cutoff for them and the slab. Atoms count as bonded within 1.22 times the sum of their covalent radii plus 0.1 Å, and hollows of different stacking aren't told apart. Wavenumbers are with the slab held still, so by the reduced mass the stretch of a bond to one of its atoms is too low, by up to about half where that atom is much the lighter.", "search": "The learned potential PET-MAD relaxed 112 starts, which were made by docking it at random sites. It then tried 96 changes to the lowest. Another learned potential relaxed 144 more starts. DFT relaxed 5 of the proposed structures.", "known_errors": ["Against 9 binding energies of H, O and small molecules on Ru, Rh and Ir, derived from measurements, the mean absolute error was 0.33 eV (29% of the mean size) in rev-vdW-DF2, 0.49 (43%) in r²SCAN+rVV10, 0.33 (29%) in optB88-vdW and 0.29 (25%) in RPBE. In rev-vdW-DF2, all of them were too strong. RPBE's error is mostly that of NH₃ and two alkanes, which it binds too weakly or not at all. In rev-vdW-DF2, 7 differences between them of over 0.2 eV (0.61 on average) were 25% off, and 100% had the right sign. So rev-vdW-DF2 missed our pass mark (0.2 eV and 25%, with differences under 50% off and 85% right in sign). Trends between faces are barely tested. No measured case had a halogen, a precursor or a large ligand, or was on Mo or a compound.", "In all 26 whole reactions that were checked against tabulated enthalpies (of metal halides, carbonyls and RuO₄), all four methods put the way from the gaseous precursor to the film too far uphill, by a mean 1.6 to 1.9 eV a molecule (47% to 57% of the mean size). Their spread doesn't show this error, and how it's shared among the steps is unknown.", "A random 75 early fragments were searched again, about three times as hard and from another seed. In rev-vdW-DF2 that found a state over 0.1 eV lower (3% of a mean formation energy) in 6 of them, by at most 0.8 eV. The larger ones among them had had about 50 to 65 starts on PET-MAD, where later ones have 112."], "first_starts_that_became_something_else_on_PET-MAD": {"Al(Me-amd)* + H*": 20}, "formation_energy_eV": {"reaction": "Al(solid) + 4 CH4(g) + 2 NH3(g) → AlH(Me-amd)* + 6 H2(g)", "rev-vdW-DF2": 1.01, "r²SCAN+rVV10": 1.3, "optB88-vdW": 0.8, "RPBE": 2.81, "range": "2.01 eV, 136% of their mean size (0.50 eV without RPBE)", "signs": "agree"}, "in_rev-vdW-DF2": {"bonded": "Al to 3 Ru; H to 1 Ru", "bonds_to_the_slab_Å": {"Al1–Ru(s)": [2.48, 2.62, 2.67], "H17–Ru(s)": [1.7]}, "own_bonds_Å": {"Al1–N6": 1.93, "C2–N6": 1.45, "Al1–C7": 2.34, "N6–C7": 1.34, "C7–C8": 1.49, "Al1–N12": 1.93, "C7–N12": 1.34, "N12–C13": 1.45, "Al1–H17": 1.89}, "bader_charge_e": 0.82, "bader_charges_e": {"Al1": 2.07, "C2": 0.37, "N6": -1.36, "C7": 0.97, "C8": 0.02, "N12": -1.36, "C13": 0.37}, "work_function_eV": {"clean": 5.3, "with_it": 3.77}, "d_band_centre_of_the_bonded_atoms_when_clean_eV": -1.46, "largest_move_of_a_slab_atom_Å": 0.09, "wavenumbers_cm-1": "3 37 46 56 68 94 109 120 137 162 201 226 261 277 326 377 503 559 584 584 795 821 932 1009 1063 1087 1106 1125 1137 1252 1347 1379 1400 1415 1426 1437 1440 1441 1444 1493 1500 1648 2900 2902 2945 2948 2950 2995 2998 3017 3053", "poses_and_their_eV_above_it_on_the_structures_mesh": [["Al to 3 Ru; H to 1 Ru", 0.0], ["Al to 3 Ru; N to 1 Ru (×2); C to 1 Ru", 0.25]], "structure_Å": "Al1 0.00 0.00 2.05; C2 -2.41 -0.88 3.97; H3 -3.11 -0.51 3.21; H4 -2.52 -1.97 4.03; H5 -2.69 -0.44 4.94; N6 -1.07 -0.49 3.58; C7 0.04 -0.81 4.25; C8 0.08 -1.59 5.52; H9 -0.80 -1.38 6.13; H10 0.99 -1.37 6.09; H11 0.08 -2.66 5.28; N12 1.12 -0.39 3.57; C13 2.49 -0.67 3.94; H14 2.70 -1.75 4.01; H15 2.76 -0.19 4.90; H16 3.15 -0.26 3.16; H17 -0.07 1.86 1.73; Ru(s) -0.05 1.50 0.07; Ru(s) 1.34 -0.94 0.01; Ru(s) -1.44 -0.94 0.01"}, "run_times": ["a search for a fragment's poses with the learned potential PET-MAD (81 atoms): 1,032 s on 16 vCPUs (Intel Xeon).", "relaxations with a learned potential, and not DFT (81 atoms): 29 s on one shared H100.", "rev-vdW-DF2 relaxation of a slab, 6 runs (64 to 81 atoms): 29 to 665 s each on 16 vCPUs (AMD EPYC, Intel Xeon).", "rev-vdW-DF2 single point on a slab, with a search for lower electronic states, 3 runs (64 to 81 atoms): 18 to 333 s each on 16 vCPUs (AMD EPYC).", "r²SCAN+rVV10 single point on a slab, with a search for lower electronic states, 2 runs (64 to 81 atoms): 115 to 233 s each on 16 vCPUs (AMD EPYC, Intel Xeon).", "optB88-vdW single point on a slab, with a search for lower electronic states, 2 runs (64 to 81 atoms): 35 to 56 s each on 16 vCPUs (AMD EPYC).", "RPBE single point on a slab, with a search for lower electronic states, 2 runs (64 to 81 atoms): 31 to 50 s each on 16 vCPUs (AMD EPYC).", "rev-vdW-DF2 force constants of an adsorbate by finite differences in the DFT code, 3 runs (81 atoms): 632 to 1,989 s each on 16 vCPUs (AMD EPYC, Intel Xeon)."]}